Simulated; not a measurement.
{"formula": "VSe2", "space_group": "P-3m1", "property": "a calculation that gave no result", "of": "the optical frequencies, with the atoms that move in each", "method": {"name": "lattice dynamics at Γ, starting from the crystal as relaxed in r²SCAN", "program": "our DFT code", "in_general": "The harmonic frequencies at the zone centre of the primitive cell are calculated in the ground state's own method and magnetic order, for a metal or an insulator. They leave out the longitudinal shift, anharmonicity and the rest of the zone, so they can't show that a crystal is stable. Against 15 or more crystals' measurements, r²SCAN's and HSE06's highest frequency was typically 2 or 3% off, more if soft. Our DFT code gives the force constants, or VASP the forces on displaced atoms, from which our own scripts take them. The scripts impose the crystal's symmetry and the acoustic sum rule, and find the modes."}, "notes": ["Its times may leave out other runs that it had begun."], "structure": {"cell": {"a": 3.421, "c": 6.389}, "sites": [["V", "1a", 0, 0, 0], ["Se", "2d", "1/3", "2/3", 0.2395]], "relaxed_in": "r²SCAN", "starting_structure": "a calculated one from the Materials Project"}, "notes_on_the_results": {"notes": ["The electrons, or their response, did not reach self-consistency."]}, "run_times": {"this_calculation": ["Our DFT code, r²SCAN finite-difference Γ-point phonons with their ground state, with its SCF unconverged, 2 runs (3 atoms, 3,600 k-points, spin-polarised): 6.5 to 20 min each on 16 vCPUs."]}}